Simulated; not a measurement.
{"material": "amorphous SiO₂/largely crystalline HfO₂ with an oxide layer of 75% Y and 25% Mo", "family": "dipole layers between amorphous silica and largely crystalline hafnia", "design": {"dopant": "Y", "codopant": "Mo", "share": 25}, "added_cations_1e14_per_cm2": {"Mo": 1.81, "Y": 5.44}, "method": "Learned potentials made this structure. NEP89 quenched the two films, and PET-MAD relaxed them, and then, with every mass set to 25 u, melted the middle of the stack at 5000 K, held it at 3200 K for 4.5 ps, cooled it to 1400 K in 9 ps and then to 100 K, and relaxed it. r²SCAN at 500 eV (PAW, Γ point, dipole correction) then relaxed it for up to 12 steps, towards 0.12 eV/Å. Atoms tagged 0 stayed where the potentials put them, and those tagged 2 moved as one body. The undoped stacks' and crystalline oxides' values were calculated beforehand in the DFT code, with the same PAW files. A threshold shift is the vacuum step of a blank, which is the same stack with a layer of HfO₂, less this stack's.", "check_against_measurements": "This method missed its check: for six elements, differences between mean shifts were 0.32 V off, where 0.25 was allowed and predicting no change gives 0.44. That supports a large change's direction, and not its size. The other quantities are unchecked. No measured shift was compared for Mo. Measured with Y alone, in other stacks: −0.14 V for 0.1 nm of its oxide, and −0.22 V for 0.7 nm (Zheng et al., IEEE Transactions on Electron Devices, 2022).", "limits": "There is no silicon channel, gate metal or fixed charge, and the layer was put at the interface by hand. The potentials have no explicit long-range electrostatics. PET-MAD's energies favour large dipoles more than r²SCAN's do, so it probably exaggerates differences between layers. The slab's free faces can set its gap. The melt's height is fixed by an assumed volume for each oxide, which the added thickness mostly repeats.", "note": "This is one small glass. Its step scatters from glass to glass by 0.6 to 1.2 V, depending on the layer, so only the mean of many is a prediction. A state's shares are as the DFT code divides it among the atoms, and another division would give other shares.", "zero_of_the_shifts": "The blank only adds HfO₂ to HfO₂, which should shift nothing, yet its vacuum step lies 0.26 ± 0.05 V from that of the stack with no layer, for an unknown cause. So the zero of these shifts is unsure by about that much, and those from the blank were mostly more negative than the measured ones.", "threshold_shift_of_all_cells_V": {"mean": -0.419, "standard_error": 0.08, "cells": 128, "mean_from_the_stack_with_no_layer": -0.154}, "r2SCAN": {"vacuum_step_hafnia_less_silica_eV": 0.271, "slab_gap_eV": 2.873, "highest_filled_state_shares": {"O": 0.95, "Si": 0.0, "Hf": 0.04, "Y": 0.01, "Mo": 0.0}, "lowest_empty_state_shares": {"O": 0.41, "Si": 0.0, "Hf": 0.01, "Y": 0.07, "Mo": 0.51}, "threshold_shift_V": -2.195, "largest_force_left_eV_per_angstrom": 0.086, "dopants": {"Mo": {"effective_coordination_number": 3.92, "oxygen_bond_angstrom": 1.771, "share_of_its_oxygens_on_Si": 0.0, "share_of_its_oxygens_on_Hf": 0.25}, "Y": {"effective_coordination_number": 4.94, "oxygen_bond_angstrom": 2.239, "share_of_its_oxygens_on_Si": 0.08, "share_of_its_oxygens_on_Hf": 0.67}}, "Si_O_Si_bridges": 48, "oxygens_on_one_Si": 1, "O_O_bonds": 0}, "structure_from_the_learned_potentials": {"cell_angstrom": [10.5, 10.5, 30.0], "elements": "O O O O O Si O Si O O O O Si O Si O Si O Si O O O O Si O Si Si Si O Si O O O Si O Si Si O Si Si O O Si O O Si O Si O O O O O O O Si Si O O O O Si O O O O O O Si O O Si O O O O Hf O Hf Hf Hf Hf O O O O O O O Hf O O O O O O Hf O Hf Hf O O O O O O Hf O O O O Hf O Hf O O O Hf O Hf O O O O Hf O O O O O Hf Hf Hf O O Hf Hf O O Hf O Hf Hf Hf Y O Mo Y O O Y O Y O Mo O O O Y O O O O Y O O O", "tags": "11101000101010011001111111101001000111111101001000110011101000000100001011211122222121222121112122121111212211212121222222112212221211111211211211111111111111111111111", "positions_angstrom": [[3.936, 1.982, 10.339], [2.67, 7.792, 10.182], [5.984, 5.643, 11.668], [7.817, 4.798, 8.204], [0.149, 4.078, 12.276], [1.522, 1.25, 6.453], [5.402, 3.393, 7.947], [4.64, 0.647, 6.584], [6.318, 10.129, 13.285], [2.52, 8.545, 5.633], [4.132, 4.707, 9.986], [1.077, 5.396, 6.934], [4.372, 0.574, 9.626], [9.558, 6.74, 8.165], [8.636, 4.002, 7.048], [9.484, 0.998, 9.627], [3.059, 7.736, 11.765], [3.071, 0.876, 6.339], [10.462, 2.067, 8.807], [4.209, 8.767, 12.249], [1.742, 8.224, 12.605], [7.727, 6.774, 10.097], [4.197, 0.941, 12.766], [9.865, 5.306, 11.577], [10.394, 1.352, 12.06], [0.253, 8.185, 11.925], [5.101, 10.118, 12.245], [1.106, 8.886, 6.351], [8.502, 5.668, 12.384], [4.436, 5.568, 5.952], [0.708, 10.421, 5.89], [0.767, 2.812, 10.035], [4.964, 9.688, 5.951], [10.241, 6.297, 6.746], [1.336, 2.779, 5.848], [7.805, 9.243, 13.13], [4.502, 5.08, 11.512], [8.368, 10.294, 11.943], [3.718, 2.27, 11.917], [9.651, 0.245, 11.085], [3.444, 6.185, 12.044], [9.476, 4.835, 10.09], [2.011, 4.146, 6.48], [0.092, 9.415, 10.867], [1.316, 8.785, 7.977], [4.153, 4.334, 8.432], [2.153, 2.408, 12.346], [5.995, 3.208, 6.423], [0.04, 7.7, 5.968], [4.352, 5.691, 7.573], [0.211, 6.665, 11.351], [8.083, 9.106, 14.757], [7.597, 3.036, 6.317], [9.241, 5.176, 6.078], [2.998, 10.228, 9.528], [0.707, 2.693, 11.636], [7.31, 6.538, 11.664], [9.753, 3.099, 7.789], [7.11, 7.93, 12.407], [5.626, 4.54, 5.558], [3.855, 8.33, 7.872], [4.02, 8.399, 6.242], [4.667, 7.1, 5.506], [5.421, 1.825, 5.819], [1.115, 1.322, 7.998], [5.432, 10.416, 10.676], [2.792, 3.655, 7.833], [5.012, 0.698, 8.169], [2.661, 8.774, 8.894], [3.067, 4.83, 5.438], [4.878, 6.509, 14.419], [8.626, 5.834, 9.134], [0.825, 9.568, 15.346], [9.437, 3.252, 17.304], [2.247, 2.054, 24.56], [2.22, 8.354, 20.73], [3.985, 9.429, 20.465], [5.768, 5.58, 20.892], [7.497, 8.452, 24.134], [2.245, 5.865, 23.038], [0.496, 8.453, 24.136], [0.497, 3.201, 24.136], [7.497, 6.978, 22.746], [9.12, 0.383, 20.846], [0.496, 9.703, 22.551], [0.465, 0.72, 19.133], [0.497, 1.73, 22.746], [5.748, 7.306, 24.56], [0.497, 4.453, 22.553], [5.708, 6.908, 19.268], [9.244, 9.746, 24.507], [2.263, 5.583, 20.831], [9.195, 0.439, 17.201], [1.856, 1.143, 16.948], [9.245, 2.054, 24.559], [9.425, 3.128, 20.28], [3.997, 8.451, 24.137], [7.495, 1.729, 22.745], [5.67, 1.562, 19.11], [5.746, 5.865, 23.038], [5.988, 0.977, 16.904], [2.334, 3.031, 20.78], [5.677, 3.053, 20.589], [1.368, 3.442, 18.544], [2.246, 7.305, 24.562], [7.366, 0.246, 18.959], [5.745, 0.616, 23.035], [9.246, 7.304, 24.561], [5.758, 0.345, 20.87], [9.344, 8.356, 20.367], [3.994, 4.451, 22.554], [0.581, 9.545, 20.46], [7.496, 9.702, 22.55], [0.516, 10.15, 17.235], [3.994, 9.701, 22.552], [9.735, 5.404, 15.399], [2.244, 9.746, 24.51], [2.246, 0.616, 23.036], [0.497, 6.979, 22.747], [9.246, 0.617, 23.034], [5.746, 2.056, 24.56], [5.746, 4.497, 24.512], [7.482, 5.649, 18.9], [3.927, 0.384, 19.046], [7.496, 3.201, 24.136], [3.996, 1.729, 22.747], [9.213, 5.597, 20.86], [3.996, 6.978, 22.75], [7.494, 4.452, 22.553], [2.243, 4.496, 24.513], [7.532, 4.222, 20.369], [9.246, 5.866, 23.037], [7.459, 9.442, 20.506], [7.288, 8.217, 18.81], [5.75, 8.281, 20.819], [2.311, 1.675, 19.305], [4.02, 4.224, 20.425], [9.246, 4.495, 24.509], [2.23, 0.358, 20.932], [8.985, 1.568, 19.027], [5.747, 9.747, 24.509], [0.579, 4.384, 20.291], [9.097, 6.918, 18.972], [3.996, 3.201, 24.137], [2.829, 3.626, 16.921], [0.989, 8.742, 18.536], [9.47, 3.642, 15.627], [1.886, 1.125, 14.747], [9.602, 8.339, 13.028], [3.997, 2.839, 18.609], [9.918, 7.777, 15.158], [4.151, 5.516, 18.849], [5.734, 2.3, 15.354], [0.326, 5.895, 18.847], [4.702, 6.051, 16.04], [4.452, 3.654, 12.338], [5.155, 4.303, 16.213], [7.358, 2.783, 18.846], [2.321, 6.94, 19.014], [9.263, 8.03, 17.147], [7.915, 3.084, 14.947], [3.548, 2.361, 15.206], [4.136, 8.16, 18.879], [7.439, 9.577, 16.987], [5.745, 7.151, 16.976], [2.925, 5.961, 16.458], [0.418, 2.756, 14.972]]}, "structure_after_r2SCAN": {"cell_angstrom": [10.5, 10.5, 30.0], "elements": "O O O O O Si O Si O O O O Si O Si O Si O Si O O O O Si O Si Si Si O Si O O O Si O Si Si O Si Si O O Si O O Si O Si O O O O O O O Si Si O O O O Si O O O O O O Si O O Si O O O O Hf O Hf Hf Hf Hf O O O O O O O Hf O O O O O O Hf O Hf Hf O O O O O O Hf O O O O Hf O Hf O O O Hf O Hf O O O O Hf O O O O O Hf Hf Hf O O Hf Hf O O Hf O Hf Hf Hf Y O Mo Y O O Y O Y O Mo O O O Y O O O O Y O O O", "tags": "11101000101010011001111111101001000111111101001000110011101000000100001011211122222121222121112122121111212211212121222222112212221211111211211211111111111111111111111", "positions_angstrom": [[3.934, 2.009, 10.302], [2.669, 7.797, 10.178], [5.986, 5.683, 11.622], [7.817, 4.798, 8.204], [0.191, 4.161, 12.239], [1.522, 1.25, 6.453], [5.402, 3.393, 7.947], [4.64, 0.647, 6.584], [6.302, 10.142, 13.238], [2.52, 8.545, 5.633], [4.11, 4.736, 9.974], [1.077, 5.396, 6.934], [4.357, 0.584, 9.621], [9.558, 6.74, 8.165], [8.636, 4.002, 7.048], [9.465, 1.024, 9.593], [3.033, 7.75, 11.776], [3.071, 0.876, 6.339], [10.462, 2.067, 8.807], [4.136, 8.826, 12.246], [1.687, 8.178, 12.589], [7.725, 6.789, 10.065], [4.173, 0.992, 12.745], [9.859, 5.356, 11.546], [10.357, 1.441, 12.019], [0.229, 8.223, 11.851], [5.067, 10.148, 12.243], [1.106, 8.886, 6.351], [8.497, 5.697, 12.354], [4.436, 5.568, 5.952], [0.708, 10.421, 5.89], [0.774, 2.839, 10.008], [4.964, 9.688, 5.951], [10.241, 6.297, 6.746], [1.336, 2.779, 5.848], [7.808, 9.307, 13.067], [4.509, 5.114, 11.497], [8.345, 10.358, 11.871], [3.725, 2.312, 11.88], [9.651, 0.305, 11.064], [3.451, 6.205, 12.054], [9.46, 4.826, 10.08], [2.011, 4.146, 6.48], [0.125, 9.495, 10.837], [1.316, 8.785, 7.977], [4.153, 4.334, 8.432], [2.168, 2.483, 12.292], [5.995, 3.208, 6.423], [0.04, 7.7, 5.968], [4.352, 5.691, 7.573], [0.155, 6.727, 11.222], [8.163, 9.274, 14.668], [7.597, 3.036, 6.317], [9.241, 5.176, 6.078], [2.986, 10.24, 9.5], [0.709, 2.753, 11.615], [7.313, 6.581, 11.641], [9.753, 3.099, 7.789], [7.124, 7.995, 12.325], [5.626, 4.54, 5.558], [3.855, 8.33, 7.872], [4.02, 8.399, 6.242], [4.667, 7.1, 5.506], [5.421, 1.825, 5.819], [1.115, 1.322, 7.998], [5.403, 10.422, 10.667], [2.792, 3.655, 7.833], [5.012, 0.698, 8.169], [2.661, 8.774, 8.894], [3.067, 4.83, 5.438], [5.248, 6.971, 14.164], [8.626, 5.834, 9.134], [0.96, 9.859, 15.205], [9.619, 3.588, 17.188], [2.418, 2.422, 24.387], [2.415, 8.708, 20.61], [4.172, 9.781, 20.31], [5.918, 5.936, 20.69], [7.668, 8.82, 23.96], [2.417, 6.234, 22.865], [0.668, 8.821, 23.963], [0.668, 3.569, 23.962], [7.668, 7.347, 22.572], [9.276, 0.759, 20.683], [0.667, 10.071, 22.378], [0.594, 1.041, 18.956], [0.669, 2.098, 22.573], [5.919, 7.675, 24.386], [0.668, 4.821, 22.38], [5.892, 7.261, 19.091], [9.416, 10.114, 24.334], [2.452, 5.926, 20.656], [9.306, 0.815, 17.024], [2.045, 1.264, 16.9], [9.417, 2.422, 24.386], [9.609, 3.512, 20.076], [4.169, 8.82, 23.964], [7.667, 2.097, 22.572], [5.852, 1.899, 18.985], [5.917, 6.233, 22.864], [6.179, 1.317, 16.766], [2.48, 3.37, 20.533], [5.852, 3.406, 20.45], [1.605, 3.806, 18.289], [2.418, 7.673, 24.389], [7.529, 0.575, 18.808], [5.917, 0.984, 22.862], [9.418, 7.673, 24.388], [5.928, 0.692, 20.715], [9.53, 8.727, 20.241], [4.166, 4.819, 22.381], [0.776, 9.91, 20.321], [7.667, 10.07, 22.376], [0.552, 10.366, 17.105], [4.166, 10.07, 22.379], [9.973, 5.709, 15.258], [2.415, 10.115, 24.337], [2.417, 0.984, 22.863], [0.668, 7.348, 22.573], [9.418, 0.985, 22.861], [5.918, 2.424, 24.387], [5.917, 4.865, 24.339], [7.66, 5.979, 18.714], [4.129, 0.707, 18.863], [7.668, 3.569, 23.963], [4.168, 2.097, 22.574], [9.364, 5.991, 20.669], [4.167, 7.346, 22.576], [7.666, 4.82, 22.379], [2.415, 4.864, 24.339], [7.694, 4.574, 20.197], [9.418, 6.234, 22.864], [7.649, 9.788, 20.356], [7.51, 8.524, 18.676], [5.937, 8.624, 20.641], [2.487, 1.964, 19.021], [4.179, 4.55, 20.264], [9.417, 4.863, 24.336], [2.413, 0.724, 20.723], [9.148, 1.911, 18.86], [5.918, 10.115, 24.336], [0.797, 4.694, 20.09], [9.286, 7.239, 18.904], [4.168, 3.569, 23.964], [3.187, 4.282, 16.897], [1.174, 9.062, 18.441], [9.673, 3.947, 15.508], [2.151, 1.441, 14.828], [9.566, 8.384, 12.927], [4.218, 3.167, 18.449], [10.101, 8.045, 15.057], [4.281, 5.811, 18.608], [5.936, 2.755, 15.341], [0.519, 6.228, 18.667], [5.012, 6.571, 15.791], [4.481, 3.682, 12.297], [5.471, 4.836, 16.056], [7.518, 3.129, 18.692], [2.49, 7.319, 18.899], [9.537, 8.507, 17.028], [8.096, 3.448, 14.828], [3.745, 2.831, 15.252], [4.318, 8.491, 18.727], [7.565, 9.901, 16.846], [5.997, 7.682, 16.775], [3.239, 6.514, 16.162], [0.561, 2.992, 14.862]]}, "run_times": ["melt and quench of 2 cells with the learned potential PET-MAD, 64 runs (167 atoms): 3,238 to 5,527 s each on 4 vCPUs (AMD EPYC, Intel Xeon).", "r²SCAN relaxation, 128 runs (167 atoms): 131 to 953 s each on 16 vCPUs (AMD EPYC, Intel Xeon).", "HSE06 single point, 4 runs (167 atoms): 482 to 805 s each on 16 vCPUs (AMD EPYC, Intel Xeon)."]}